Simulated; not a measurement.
{"formula": "PuRuB2", "space_group": "Pnma", "property": "orbital make-up of the electronic states", "method": {"name": "r²SCAN, with Löwdin's projections of the states", "program": "our DFT code", "known_error": "In our tests on 61 crystals, our DFT code and VASP agreed within 0.05 eV on a centre and 1 point on a share nine times in ten, but another choice of orbitals often changes a share by 10 to 60% of itself, and typically moves a centre by 0.1 eV, or by 0.3 for an early metal's d and 0.7 for a metal's p."}, "notes": ["Our DFT code projects the states on free atoms' orbitals, made orthogonal by Löwdin's method, and our own script averages over energy, so counts and shares are approximate.", "A shell's centre is the mean energy of the middle 80% of its filled states, over all its element's atoms, and its marks are the means around their 10% and 90% points. Its count includes its share of the bonds, so a formally empty shell has one too.", "Energies are from the Fermi level, and states are counted down to −12 eV, or −17 for Pu 6d and B 2p. A shell may have gaps between its marks, so its centre is a mean and needn't be a level. Weight in a distant band can pull a mark far out, and the centre too.", "In reality the 5f states of Pu are much changed by spin–orbit coupling and by correlation, which are left out, so their figures are only a rough guide.", "Densities of states are of both spins, and are converged to about 5%, except beside narrow peaks and in dips. Those at the Fermi level are averaged over about 0.1 eV, so beside a steep edge they take in its tail.", "The rest of the states lies in shells that aren't named, such as most elements' outer s, or in no orbital, as between the atoms. Most metals' empty p shells aren't projected on, so their neighbours' counts and shares take in part of that weight.", "The d shell of Pu is wide enough to take in part of the neighbours' states, so its weight in the filled states and at the Fermi level can be too high.", "The remaining notes are on the crystal's structure and ground state.", "A partly filled 5f shell has several states in r²SCAN, and a calculation can end in one that is up to 0.1 eV per atom above the lowest, with another gap and another ranking of the magnetic orders. In our tests, r²SCAN's volumes for metals with moments on plutonium ran from 6% too small to 10% too large.", "The ground state's moments on plutonium are the spins alone, without the orbital moments that spin–orbit coupling brings. The real moments on plutonium, and their order, may be quite different, and in many such metals they vanish.", "DFT can miss strong correlation in the 5f bands of plutonium, so the real states at the Fermi level may be quite different.", "r²SCAN can give a metal moments that are too large, or that the real one lacks, and can choose the wrong order."], "values": {"filled_shells": {"Pu 6d": {"electrons_per_atom": 2.4, "centre_eV": -3.42, "lower_mark_eV": -8.7, "upper_mark_eV": -0.8}, "Pu 5f": {"electrons_per_atom": 5.1, "centre_eV": -1.47, "lower_mark_eV": -2.8, "upper_mark_eV": -0.6}, "Ru 4d": {"electrons_per_atom": 7.0, "centre_eV": -2.84, "lower_mark_eV": -5.7, "upper_mark_eV": -0.9}, "B 2p": {"electrons_per_atom": 2.3, "centre_eV": -4.02, "lower_mark_eV": -8.3, "upper_mark_eV": -1.0}}, "states_at_the_fermi_level_per_eV_per_atom": 0.52, "mean_states_per_eV_per_atom_in_ranges_from_the_fermi_level": {"−1.5 to 0 eV": 0.98, "−0.3 to 0 eV": 0.4, "0 to 0.3 eV": 0.86, "0 to 1.5 eV": 0.69}, "shares_at_the_fermi_level_percent": {"Pu 5f": 62, "Ru 4d": 16, "Pu 6d": 12, "B 2p": 7, "the rest": 4}, "states_at_the_fermi_level_per_eV_per_atom_of_its_element": {"Pu 6d": 0.25, "Pu 5f": 1.28, "Ru 4d": 0.33, "B 2p": 0.071}}, "structure": {"cell": {"a": 5.786, "b": 5.368, "c": 6.436}, "sites": [["Pu", "4c", 0.0021, 0.25, 0.1567], ["Ru", "4c", 0.3075, 0.25, 0.815], ["B", "8d", 0.1263, 0.0885, 0.5365]], "relaxed_in": "r²SCAN", "starting_structure": "a calculated one from the Materials Project"}, "ground_state": {"method": "r²SCAN", "program": "our DFT code", "energy_above_hull_meV_per_atom": 0, "magnetic_order": "ferromagnetic"}, "notes_on_the_results": {"notes": ["Within 1.5 eV of the Fermi level the density of states, per eV and atom and averaged over about 0.1 eV, is highest (1.68) at −1.20 eV. It stays above half of that from −2.33 to −0.58 eV, which reaches beyond those 1.5 eV. Within 1.5 eV of the Fermi level it is lowest (0.39) at −0.20 eV."]}, "run_times": {"this_property": ["Our DFT code, r²SCAN single point with density of states (16 atoms, 252 k-points, 1,440-point k-mesh for the density of states, spin-polarised): 1.9 min on 16 vCPUs (AMD EPYC)."]}}